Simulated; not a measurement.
{"formula": "Mg2HgS3", "space_group": "Fdd2", "property": "orbital make-up of the electronic states", "method": {"name": "r²SCAN, with Löwdin's projections of the states", "program": "our DFT code", "known_error": "In our tests on 61 crystals, our DFT code and VASP agreed within 0.05 eV on a centre and 1 point on a share nine times in ten, but another choice of orbitals often changes a share by 10 to 60% of itself, and typically moves a centre by 0.1 eV, or by 0.3 for an early metal's d and 0.7 for a metal's p."}, "notes": ["Our DFT code projects the states on free atoms' orbitals, made orthogonal by Löwdin's method, and our own script averages over energy, so counts and shares are approximate.", "A shell's centre is the mean energy of the middle 80% of its filled states, over all its element's atoms, and its marks are the means around their 10% and 90% points. Its count includes its share of the bonds, so a formally empty shell has one too.", "Energies are from the valence-band top, and states are counted down to −17 eV. A shell may have gaps between its marks, so its centre is a mean and needn't be a level. Weight in a distant band can pull a mark far out, and the centre too.", "The shares of the highest filled and the lowest empty state are means over any states that are degenerate with them. Those within 0.3 eV can differ, since a flatter band nearby can outweigh that state.", "These states are calculated without spin–orbit coupling, which would split Hg 5d.", "The remaining notes are on the crystal's structure and ground state.", "The gap in r²SCAN is typically 20 to 30% too narrow, by our tests."], "caution": "Some of these results are doubtful; see the notes after them.", "structure": {"cell": {"a": 8.116, "b": 24.353, "c": 11.504}, "sites": [["Mg", "8a", 0, 0, 0], ["Mg", "8a", 0, 0, 0.4986], ["Mg", "16b", 0.0015, 0.1657, 0.4978], ["Hg", "16b", 0.0004, 0.3312, 0.4989], ["S", "16b", 0, 0.2455, 0.3684], ["S", "16b", 0.0102, 0.0811, 0.875], ["S", "16b", 0.0092, 0.4173, 0.8775]], "relaxed_in": "r²SCAN", "starting_structure": "a calculated one from the Alexandria database"}, "values": {"filled_shells": {"Hg 5d": {"electrons_per_atom": 10.0, "centre_eV": -5.75, "lower_mark_eV": -6.0, "upper_mark_eV": -4.2}, "S 3p": {"electrons_per_atom": 5.3, "centre_eV": -1.76, "lower_mark_eV": -4.1, "upper_mark_eV": -0.5}}, "shares_within_0.3_eV_of_the_valence_band_top_percent": {"S 3p": 89, "Hg 5d": 8, "the rest": 3}, "shares_within_0.3_eV_of_the_conduction_band_bottom_percent": {"S 3p": 20, "the rest": 80}, "shares_of_the_highest_filled_state_percent": {"S 3p": 89, "Hg 5d": 9, "the rest": 2}, "shares_of_the_lowest_empty_state_percent": {"S 3p": 14, "the rest": 86}}, "ground_state": {"method": "r²SCAN", "program": "our DFT code", "energy_above_hull_meV_per_atom": 34, "magnetic_order": "none"}, "notes_on_the_results": {"notes": ["The rest of the states lies in shells that aren't named, such as most elements' outer s, or in no orbital, as between the atoms. At the conduction-band bottom it is so large that the named shells are a poor description. Most metals' empty p shells aren't projected on, so their neighbours' counts and shares take in part of that weight."]}, "run_times": {"this_property": ["Our DFT code, r²SCAN single point with density of states (24 atoms, 4×4×4 k-mesh, 9×9×9 k-mesh for the density of states): 96 s on 16 vCPUs (AMD EPYC)."]}}